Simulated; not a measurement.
{"series": "Guests on sites of Cu at the extrinsic stacking fault on (1 1 1) in fcc Cu", "what_changes": "the guest", "about": "These values are gathered from the members' own records, and the series may have further members that aren't given here. A pair of members is compared in the methods that have both. The methods disagree on it if two put it in opposite orders, each by more than any stated margin, and it's otherwise too close to tell if one is within that margin. Signs are counted likewise. A percentage is null where the mean size is within the margin. Agreement between methods doesn't show that they're right.", "quantities": [{"quantity": "the segregation energy on the site nearest the fault's middle, in eV", "methods_and_checks": [{"for": ["a vacancy of Cu"], "about": "Each energy is against a site far from the fault, and is negative where the fault binds the guest. r²SCAN relaxed a member in our DFT code, with plane waves and PAW, and any other functional is a single point on that structure, scaled to its own volume but for HSE06 and TASK. These segregation energies haven't been checked against measurements."}, {"for": ["Li on a site of Cu", "Be on a site of Cu", "Mg on a site of Cu", "Al on a site of Cu", "Si on a site of Cu", "P on a site of Cu", "S on a site of Cu", "Cl on a site of Cu", "Ca on a site of Cu", "Sc on a site of Cu", "Ti on a site of Cu", "V on a site of Cu", "Cr on a site of Cu", "Mn on a site of Cu", "Fe on a site of Cu", "Co on a site of Cu", "Ni on a site of Cu", "Zn on a site of Cu", "Ga on a site of Cu", "Ge on a site of Cu", "As on a site of Cu", "Se on a site of Cu", "Y on a site of Cu", "Zr on a site of Cu", "Nb on a site of Cu", "Mo on a site of Cu", "Ru on a site of Cu", "Rh on a site of Cu", "Pd on a site of Cu", "Ag on a site of Cu", "Cd on a site of Cu", "In on a site of Cu", "Sb on a site of Cu", "Te on a site of Cu", "La on a site of Cu", "Hf on a site of Cu", "Ta on a site of Cu", "W on a site of Cu", "Re on a site of Cu", "Os on a site of Cu", "Ir on a site of Cu", "Pt on a site of Cu", "Au on a site of Cu", "Pb on a site of Cu", "Bi on a site of Cu"], "about": "Each energy is against a site far from the fault, and is negative where the fault binds the guest. r²SCAN relaxed a member in our DFT code, with plane waves and PAW, and any other functional is a single point on that structure, scaled to its own volume but for HSE06 and TASK. No segregation energy has been checked directly. The changes that they imply in an intrinsic fault's energy missed their check against four measured alloys of Cu and Ag, with 5 to 10% of solute: all fell, as measured, but the median error was 75% (8 mJ/m²), and the three of Cu fell too far."}], "members": [{"member": "a vacancy of Cu", "r2SCAN": -0.005, "PBEsol": 0.002, "RPBE": -0.007}, {"member": "Li on a site of Cu", "r2SCAN": -0.006, "PBEsol": -0.003, "RPBE": -0.006}, {"member": "Be on a site of Cu", "r2SCAN": -0.012, "PBEsol": -0.016, "RPBE": -0.005}, {"member": "Mg on a site of Cu", "r2SCAN": -0.028, "PBEsol": -0.029, "RPBE": -0.022}, {"member": "Al on a site of Cu", "r2SCAN": -0.049, "PBEsol": -0.054, "RPBE": -0.032}, {"member": "Si on a site of Cu", "r2SCAN": -0.091, "PBEsol": -0.098, "RPBE": -0.062}, {"member": "P on a site of Cu", "r2SCAN": -0.132, "PBEsol": -0.137, "RPBE": -0.096}, {"member": "S on a site of Cu", "r2SCAN": -0.156, "PBEsol": -0.16, "RPBE": -0.121}, {"member": "Cl on a site of Cu", "r2SCAN": -0.147, "PBEsol": -0.15, "RPBE": -0.116}, {"member": "Ca on a site of Cu", "r2SCAN": -0.063, "PBEsol": -0.06, "RPBE": -0.052}, {"member": "Sc on a site of Cu", "r2SCAN": -0.05, "PBEsol": -0.048, "RPBE": -0.041}, {"member": "Ti on a site of Cu", "r2SCAN": -0.033, "PBEsol": -0.03, "RPBE": -0.024}, {"member": "V on a site of Cu", "r2SCAN": -0.002, "PBEsol": 0.0, "RPBE": 0.002}, {"member": "Cr on a site of Cu", "r2SCAN": -0.011, "PBEsol": -0.005, "RPBE": -0.006}, {"member": "Mn on a site of Cu", "r2SCAN": -0.019, "PBEsol": -0.012, "RPBE": -0.012}, {"member": "Fe on a site of Cu", "note": "In r²SCAN our DFT code warned of changed_orbitals and lowered_symmetry.", "r2SCAN": -0.008, "PBEsol": 0.004, "RPBE": -0.001}, {"member": "Co on a site of Cu", "r2SCAN": 0.005, "PBEsol": 0.024, "RPBE": 0.017}, {"member": "Ni on a site of Cu", "r2SCAN": 0.015, "PBEsol": 0.016, "RPBE": 0.013}, {"member": "Zn on a site of Cu", "r2SCAN": -0.021, "PBEsol": -0.024, "RPBE": -0.015}, {"member": "Ga on a site of Cu", "r2SCAN": -0.051, "PBEsol": -0.057, "RPBE": -0.034}, {"member": "Ge on a site of Cu", "r2SCAN": -0.093, "PBEsol": -0.1, "RPBE": -0.064}, {"member": "As on a site of Cu", "r2SCAN": -0.132, "PBEsol": -0.138, "RPBE": -0.096}, {"member": "Se on a site of Cu", "r2SCAN": -0.161, "PBEsol": -0.165, "RPBE": -0.123}, {"member": "Y on a site of Cu", "r2SCAN": -0.077, "PBEsol": -0.075, "RPBE": -0.063}, {"member": "Zr on a site of Cu", "r2SCAN": -0.06, "PBEsol": -0.056, "RPBE": -0.047}, {"member": "Nb on a site of Cu", "r2SCAN": -0.031, "PBEsol": -0.027, "RPBE": -0.021, "r2SCAN in VASP": -0.021}, {"member": "Mo on a site of Cu", "r2SCAN": 0.007, "PBEsol": 0.01, "RPBE": 0.011}, {"member": "Ru on a site of Cu", "r2SCAN": 0.034, "PBEsol": 0.036, "RPBE": 0.032}, {"member": "Rh on a site of Cu", "r2SCAN": 0.023, "PBEsol": 0.026, "RPBE": 0.021}, {"member": "Pd on a site of Cu", "r2SCAN": 0.008, "PBEsol": 0.011, "RPBE": 0.007}, {"member": "Ag on a site of Cu", "r2SCAN": -0.008, "PBEsol": -0.007, "RPBE": -0.007}, {"member": "Cd on a site of Cu", "r2SCAN": -0.027, "PBEsol": -0.03, "RPBE": -0.021}, {"member": "In on a site of Cu", "r2SCAN": -0.055, "PBEsol": -0.061, "RPBE": -0.039}, {"member": "Sb on a site of Cu", "r2SCAN": -0.137, "PBEsol": -0.145, "RPBE": -0.101}, {"member": "Te on a site of Cu", "r2SCAN": -0.171, "PBEsol": -0.178, "RPBE": -0.13}, {"member": "La on a site of Cu", "r2SCAN": -0.138, "PBEsol": -0.14, "RPBE": -0.11}, {"member": "Hf on a site of Cu", "r2SCAN": -0.06, "PBEsol": -0.058, "RPBE": -0.048}, {"member": "Ta on a site of Cu", "r2SCAN": -0.04, "PBEsol": -0.038, "RPBE": -0.028}, {"member": "W on a site of Cu", "r2SCAN": -0.004, "PBEsol": -0.002, "RPBE": 0.003}, {"member": "Re on a site of Cu", "r2SCAN": 0.029, "PBEsol": 0.029, "RPBE": 0.029}, {"member": "Os on a site of Cu", "r2SCAN": 0.036, "PBEsol": 0.036, "RPBE": 0.035}, {"member": "Ir on a site of Cu", "r2SCAN": 0.027, "PBEsol": 0.027, "RPBE": 0.025}, {"member": "Pt on a site of Cu", "r2SCAN": 0.012, "PBEsol": 0.012, "RPBE": 0.011}, {"member": "Au on a site of Cu", "r2SCAN": -0.006, "PBEsol": -0.007, "RPBE": -0.005}, {"member": "Pb on a site of Cu", "r2SCAN": -0.089, "PBEsol": -0.098, "RPBE": -0.063}, {"member": "Bi on a site of Cu", "r2SCAN": -0.126, "PBEsol": -0.135, "RPBE": -0.091}], "agreement": {"margin": 0.01, "all methods": {"on_each_member's_sign": {"agree": 34, "disagree": 0, "too_close_to_tell": 12}, "on_each_pair's_order": {"agree": 876, "disagree": 0, "too_close_to_tell": 159}}, "PBEsol against r2SCAN": {"on_each_member's_sign": {"agree": 35, "disagree": 0, "too_close_to_tell": 11}, "on_each_pair's_order": {"agree": 899, "disagree": 0, "too_close_to_tell": 136}, "mean_difference": -0.000152, "mean_absolute_difference_as_percent_of_the_mean_size": 7.7, "mean_absolute_difference_in_changes_between_members_as_percent_of_their_mean_size": 9.0}, "RPBE against r2SCAN": {"on_each_member's_sign": {"agree": 34, "disagree": 0, "too_close_to_tell": 12}, "on_each_pair's_order": {"agree": 890, "disagree": 0, "too_close_to_tell": 145}, "mean_difference": 0.013, "mean_absolute_difference_as_percent_of_the_mean_size": 25.1, "mean_absolute_difference_in_changes_between_members_as_percent_of_their_mean_size": 22.4}}}, {"quantity": "the segregation energy on the next site, 2.1 Å from the fault's middle, in eV", "methods_and_checks": [{"for": ["a vacancy of Cu"], "about": "Each energy is against a site far from the fault, and is negative where the fault binds the guest. r²SCAN relaxed a member in our DFT code, with plane waves and PAW, and any other functional is a single point on that structure, scaled to its own volume but for HSE06 and TASK. These segregation energies haven't been checked against measurements."}, {"for": ["Li on a site of Cu", "Be on a site of Cu", "Mg on a site of Cu", "Al on a site of Cu", "Si on a site of Cu", "P on a site of Cu", "S on a site of Cu", "Cl on a site of Cu", "Ca on a site of Cu", "Sc on a site of Cu", "Ti on a site of Cu", "V on a site of Cu", "Cr on a site of Cu", "Mn on a site of Cu", "Fe on a site of Cu", "Co on a site of Cu", "Ni on a site of Cu", "Zn on a site of Cu", "Ga on a site of Cu", "Ge on a site of Cu", "As on a site of Cu", "Se on a site of Cu", "Y on a site of Cu", "Zr on a site of Cu", "Nb on a site of Cu", "Mo on a site of Cu", "Ru on a site of Cu", "Rh on a site of Cu", "Pd on a site of Cu", "Ag on a site of Cu", "Cd on a site of Cu", "In on a site of Cu", "Sb on a site of Cu", "Te on a site of Cu", "La on a site of Cu", "Hf on a site of Cu", "Ta on a site of Cu", "W on a site of Cu", "Re on a site of Cu", "Os on a site of Cu", "Ir on a site of Cu", "Pt on a site of Cu", "Au on a site of Cu", "Pb on a site of Cu", "Bi on a site of Cu"], "about": "Each energy is against a site far from the fault, and is negative where the fault binds the guest. r²SCAN relaxed a member in our DFT code, with plane waves and PAW, and any other functional is a single point on that structure, scaled to its own volume but for HSE06 and TASK. No segregation energy has been checked directly. The changes that they imply in an intrinsic fault's energy missed their check against four measured alloys of Cu and Ag, with 5 to 10% of solute: all fell, as measured, but the median error was 75% (8 mJ/m²), and the three of Cu fell too far."}], "members": [{"member": "a vacancy of Cu", "r2SCAN": 0.004, "PBEsol": 0.008, "RPBE": 0.0}, {"member": "Li on a site of Cu", "r2SCAN": -0.013, "PBEsol": -0.013, "RPBE": -0.012}, {"member": "Be on a site of Cu", "r2SCAN": -0.036, "PBEsol": -0.036, "RPBE": -0.027}, {"member": "Mg on a site of Cu", "r2SCAN": -0.032, "PBEsol": -0.032, "RPBE": -0.026}, {"member": "Al on a site of Cu", "r2SCAN": -0.054, "PBEsol": -0.054, "RPBE": -0.04}, {"member": "Si on a site of Cu", "r2SCAN": -0.089, "PBEsol": -0.087, "RPBE": -0.066}, {"member": "P on a site of Cu", "r2SCAN": -0.104, "PBEsol": -0.102, "RPBE": -0.078}, {"member": "S on a site of Cu", "r2SCAN": -0.093, "PBEsol": -0.092, "RPBE": -0.075}, {"member": "Cl on a site of Cu", "r2SCAN": -0.063, "PBEsol": -0.062, "RPBE": -0.056}, {"member": "Ca on a site of Cu", "r2SCAN": -0.038, "PBEsol": -0.035, "RPBE": -0.037}, {"member": "Sc on a site of Cu", "r2SCAN": -0.021, "PBEsol": -0.018, "RPBE": -0.018}, {"member": "Ti on a site of Cu", "r2SCAN": 0.014, "PBEsol": 0.013, "RPBE": 0.013}, {"member": "V on a site of Cu", "r2SCAN": 0.022, "PBEsol": 0.027, "RPBE": 0.018}, {"member": "Cr on a site of Cu", "r2SCAN": -0.003, "PBEsol": 0.006, "RPBE": 0.001}, {"member": "Mn on a site of Cu", "r2SCAN": -0.005, "PBEsol": 0.007, "RPBE": 0.002}, {"member": "Fe on a site of Cu", "note": "In r²SCAN our DFT code warned of changed_orbitals and lowered_symmetry.", "r2SCAN": 0.031, "PBEsol": 0.041, "RPBE": 0.045}, {"member": "Co on a site of Cu", "r2SCAN": 0.105, "PBEsol": 0.038, "RPBE": 0.051}, {"member": "Ni on a site of Cu", "r2SCAN": 0.021, "PBEsol": 0.022, "RPBE": 0.018}, {"member": "Zn on a site of Cu", "r2SCAN": -0.026, "PBEsol": -0.027, "RPBE": -0.02}, {"member": "Ga on a site of Cu", "r2SCAN": -0.055, "PBEsol": -0.056, "RPBE": -0.04}, {"member": "Ge on a site of Cu", "r2SCAN": -0.083, "PBEsol": -0.083, "RPBE": -0.06}, {"member": "As on a site of Cu", "r2SCAN": -0.098, "PBEsol": -0.097, "RPBE": -0.073}, {"member": "Se on a site of Cu", "r2SCAN": -0.096, "PBEsol": -0.096, "RPBE": -0.077}, {"member": "Y on a site of Cu", "r2SCAN": -0.039, "PBEsol": -0.035, "RPBE": -0.036}, {"member": "Zr on a site of Cu", "r2SCAN": -0.009, "PBEsol": -0.009, "RPBE": -0.006}, {"member": "Nb on a site of Cu", "r2SCAN": 0.035, "PBEsol": 0.028, "RPBE": 0.032, "r2SCAN in VASP": 0.043}, {"member": "Mo on a site of Cu", "r2SCAN": 0.059, "PBEsol": 0.049, "RPBE": 0.051}, {"member": "Ru on a site of Cu", "r2SCAN": 0.023, "PBEsol": 0.024, "RPBE": 0.024}, {"member": "Rh on a site of Cu", "r2SCAN": 0.012, "PBEsol": 0.013, "RPBE": 0.012}, {"member": "Pd on a site of Cu", "r2SCAN": 0.003, "PBEsol": 0.005, "RPBE": 0.004}, {"member": "Ag on a site of Cu", "r2SCAN": -0.011, "PBEsol": -0.01, "RPBE": -0.009}, {"member": "Cd on a site of Cu", "r2SCAN": -0.03, "PBEsol": -0.031, "RPBE": -0.024}, {"member": "In on a site of Cu", "r2SCAN": -0.052, "PBEsol": -0.055, "RPBE": -0.04}, {"member": "Sb on a site of Cu", "r2SCAN": -0.098, "PBEsol": -0.1, "RPBE": -0.074}, {"member": "Te on a site of Cu", "r2SCAN": -0.102, "PBEsol": -0.103, "RPBE": -0.079}, {"member": "La on a site of Cu", "r2SCAN": -0.052, "PBEsol": -0.056, "RPBE": -0.052}, {"member": "Hf on a site of Cu", "r2SCAN": -0.011, "PBEsol": -0.01, "RPBE": -0.008}, {"member": "Ta on a site of Cu", "r2SCAN": 0.029, "PBEsol": 0.023, "RPBE": 0.028}, {"member": "W on a site of Cu", "r2SCAN": 0.062, "PBEsol": 0.051, "RPBE": 0.056}, {"member": "Re on a site of Cu", "r2SCAN": 0.056, "PBEsol": 0.049, "RPBE": 0.051}, {"member": "Os on a site of Cu", "r2SCAN": 0.027, "PBEsol": 0.025, "RPBE": 0.029}, {"member": "Ir on a site of Cu", "r2SCAN": 0.009, "PBEsol": 0.009, "RPBE": 0.012}, {"member": "Pt on a site of Cu", "r2SCAN": 0.001, "PBEsol": 0.001, "RPBE": 0.003}, {"member": "Au on a site of Cu", "r2SCAN": -0.01, "PBEsol": -0.01, "RPBE": -0.007}, {"member": "Pb on a site of Cu", "r2SCAN": -0.072, "PBEsol": -0.075, "RPBE": -0.054}, {"member": "Bi on a site of Cu", "r2SCAN": -0.091, "PBEsol": -0.093, "RPBE": -0.068}], "agreement": {"margin": 0.01, "all methods": {"on_each_member's_sign": {"agree": 36, "disagree": 0, "too_close_to_tell": 10}, "on_each_pair's_order": {"agree": 863, "disagree": 3, "too_close_to_tell": 169}}, "PBEsol against r2SCAN": {"on_each_member's_sign": {"agree": 36, "disagree": 0, "too_close_to_tell": 10}, "on_each_pair's_order": {"agree": 886, "disagree": 3, "too_close_to_tell": 146}, "mean_difference": -0.00141, "mean_absolute_difference_as_percent_of_the_mean_size": 9.7, "mean_absolute_difference_in_changes_between_members_as_percent_of_their_mean_size": 12.4}, "RPBE against r2SCAN": {"on_each_member's_sign": {"agree": 36, "disagree": 0, "too_close_to_tell": 10}, "on_each_pair's_order": {"agree": 879, "disagree": 0, "too_close_to_tell": 156}, "mean_difference": 0.00567, "mean_absolute_difference_as_percent_of_the_mean_size": 22.0, "mean_absolute_difference_in_changes_between_members_as_percent_of_their_mean_size": 22.3}}}]}